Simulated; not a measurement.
{"formula": "ThPt2Ge2", "space_group": "P4/nmm", "property": "plasma frequency and Fermi velocity", "method": {"name": "r²SCAN", "program": "The DFT code and BoltzTraP2 26.3.1", "known_error": "In our tests on 28 metals, its plasma frequencies missed the measured ones by 13% in the median and were mostly too high, most of all in the magnets Fe and FeSn, at 1.7 and 2.6 times the measured."}, "notes": ["BoltzTraP2 interpolated the bands from 660 irreducible k-points. The sums over the Fermi surface are at 300 K, without spin–orbit coupling. The plasma frequency is Drude's, unscreened. All electrons are taken to have one mean free path λ, which isn't calculated. Correlations that make electrons heavier are left out."], "structure": {"origin_choice": 2, "cell": {"a": 4.38, "c": 9.932}, "sites": [["Th", "2c", 0.25, 0.25, 0.2457], ["Pt", "2a", 0.75, 0.25, 0], ["Pt", "2c", 0.25, 0.25, 0.6213], ["Ge", "2b", 0.75, 0.25, 0.5], ["Ge", "2c", 0.25, 0.25, 0.8684]], "relaxed_in": "r²SCAN", "starting_structure": "a calculated one from the Materials Project"}, "values": {"plasma_frequency_eV": 4.21, "rms_fermi_velocity_1e5_m_per_s": 5.97, "resistivity_times_mean_free_path_1e-16_ohm_m2": 17.5, "lowest_plasma_frequency_eV": 2.95, "highest_plasma_frequency_eV": 4.71, "resistivity_times_mean_free_path_along_best_axis_1e-16_ohm_m2": 14.0, "resistivity_times_mean_free_path_along_worst_axis_1e-16_ohm_m2": 35.2}, "ground_state": {"method": "r²SCAN", "program": "dft", "energy_above_hull_meV_per_atom": 0, "magnetic_order": "none"}, "notes_on_the_results": {"notes": ["The plasma frequency is 4.71 eV in the ab plane and 2.95 along c, with a root mean square of 4.21. On their own k-mesh, these sums have 0.36 states per eV and atom at the Fermi level.", "The resistivity times λ is 14.0 × 10⁻¹⁶ Ω m² in the ab plane and 35.2 along c, with a harmonic mean of 17.5."]}, "run_times": {"this_property": ["r²SCAN single point with band energies (10 atoms, 256 k-points, bands at 50 k-points): 26 s on 4 vCPUs (AMD EPYC).", "r²SCAN single point with band energies, 6 runs (10 atoms, 256 k-points): from 11 s (bands at 126 k-points) to 27 s (bands at 660 k-points) on 16 vCPUs (AMD EPYC), summing to 1.9 min.", "BoltzTraP2, band interpolation and Boltzmann transport, 4 runs (10 atoms): from 4 s (5 bands, 50 irreducible k-points) to 6 s (6 bands, 660 irreducible k-points) on 4 vCPUs (AMD EPYC), summing to 19 s.", "Together these used 33 vCPU-minutes."]}}